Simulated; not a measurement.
{"formula": "EuBi3O4Cl4", "space_group": "Pmm2", "property": "Bader charges", "method": {"name": "r²SCAN+rVV10, with Bader's analysis of the density", "program": "our DFT code", "known_error": "In our tests on over 100 crystals, our DFT code's and VASP's mean charges of an element differed by 0.01 e in the median, and by about 0.3 e at most, in perchlorates, where our DFT code's match a calculation with all the electrons."}, "notes": ["A Bader charge is not an oxidation state: in a salt it's usually smaller, and in an alloy it also counts how the atoms share the space.", "Our own script averages the atoms' charges, and gives any maximum of the density on a bond between two like atoms of a non-metal or metalloid to those atoms.", "The values leave out spin–orbit coupling.", "The remaining notes are on the crystal's structure and ground state.", "r²SCAN puts Eu's filled 4f levels too high, which narrows the gap of a compound of divalent Eu or closes it, and its volume can be 5% too small. It also binds trivalent Eu too weakly, by about 0.6 eV for each Eu atom beyond its usual error, in our test against measurement.", "Beside the open 4f shell of trivalent Ce, Eu or Yb, the gap in r²SCAN+rVV10 usually opens at the 4f levels, and was 4 to 8 times too narrow in our tests on five oxides.", "r²SCAN+rVV10 can choose the wrong magnetic order, or give one to a crystal that really has none."], "caution": "The crystal's structure or ground state is in some doubt; see the notes after the results.", "structure": {"cell": {"a": 3.882, "b": 7.794, "c": 7.277}, "sites": [["Eu", "1a", 0, 0, 0], ["Bi", "1b", 0, 0.5, 0.0176], ["Bi", "2h", 0.5, 0.2467, 0.3512], ["O", "1c", 0.5, 0, 0.1848], ["O", "1d", 0.5, 0.5, 0.1808], ["O", "2g", 0, 0.2537, 0.1818], ["Cl", "1a", 0, 0, 0.5454], ["Cl", "1b", 0, 0.5, 0.5403], ["Cl", "2h", 0.5, 0.2338, 0.8342]], "relaxed_in": "r²SCAN+rVV10", "starting_structure": "a calculated one, made by putting other elements into a structure from the Materials Project or the Crystallography Open Database and relaxing it with the learned potential PET-OMat"}, "values": {"mean_charges_e": {"Eu": 2.07, "Bi": 1.94, "O": -1.25, "Cl": -0.72}, "mean_basin_volumes_Å3": {"Eu": 15.4, "Bi": 18.1, "O": 11.8, "Cl": 25.7}}, "ground_state": {"method": "r²SCAN+rVV10", "program": "our DFT code", "energy_above_hull_meV_per_atom": 0, "magnetic_order": "ferromagnetic", "kind_of_order_is_decided_in_this_method": false}, "notes_on_the_results": {"notes": ["The remaining notes are on the crystal's structure and ground state.", "The crystal's strongest bonds, judged by their lengths, formed layers before its relaxation, and now form a three-dimensional network.", "Its Eu has a moment of about 6 μB, which marks it as trivalent, or nearly so. The real trivalent ion has no moment in its ground state, since its orbital moment, which is left out here, cancels its spin. r²SCAN+rVV10 also puts its one empty majority-spin 4f level at or just above the Fermi level, which closes any real gap or makes it far too narrow.", "The magnetic order is undecided, since the lowest states are too close to rank with confidence.", "The gap depends on the order: in r²SCAN+rVV10 and on the same k-points, another state, with opposed spins and no net moment, has a gap that is 0.05 eV wider."]}, "run_times": {"this_property": ["Our DFT code, r²SCAN+rVV10 single point with Bader charges (12 atoms, 200 k-points, spin-polarised): 89 s on 16 vCPUs (Intel Xeon)."]}}